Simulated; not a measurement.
{"formula": "SrMg2AuSn", "space_group": "I4mm", "property": "Mössbauer parameters", "of": {"nucleus": "119Sn"}, "method": {"name": "r²SCAN", "program": "dft", "known_error": "In our tests its isomer shifts missed 27 measured ones by 0.12 mm/s on average, and its splittings were typically a quarter off, and too large for tin(II)."}, "notes": ["The parameters are for atoms at rest. Velocities are for the γ ray of 23.87 keV. The splitting has the sign of eQVzz, for the excited level's tabulated quadrupole moment Q of −132 mb (Stone, IAEA, INDC(NDS)-0833, 2021).", "The isomer shift is against CaSnO₃ or SnO₂, from the density at the nucleus by a straight line that is fitted to the measured shifts of 27 sites. How well it ranks similar crystals hasn't been tested.", "Spin–orbit coupling is left out, which can move the gradients at and beside Au and Sn. In our tests it moved some heavy elements' by next to nothing, and Bi's in Bi₂Se₃ by over half."], "values": {"sites": {"Sn": {"isomer_shift_mm_per_s": 1.91, "quadrupole_splitting_mm_per_s": -1.03, "Vzz_1e21_V_per_m2": 12.4, "asymmetry": 0, "Vzz_axis": "along c (towards a neighbouring Au)"}}}, "structure": {"cell": {"a": 4.602, "c": 12.138}, "sites": [["Sr", "2a", 0, 0, 0], ["Mg", "4b", 0, 0.5, 0.2479], ["Au", "2a", 0, 0, 0.622], ["Sn", "2a", 0, 0, 0.3948]], "relaxed_in": "r²SCAN", "starting_structure": "a calculated one from the Open Quantum Materials Database"}, "ground_state": {"method": "r²SCAN", "program": "dft", "energy_above_hull_meV_per_atom": 47, "magnetic_order": "none"}, "notes_on_the_results": {"notes": ["By Löwdin's projections, Sn's valence shell holds 1.55 s and 3.85 p electrons, of which the p orbital along the axis of Vzz holds 1.19 electrons, and the two across it 1.33 each on average. These counts move charge from anions to cations, so they compare only between sites with like neighbours, and to about 0.03 electron. In our tests an imbalance of under 0.2 electron followed the gradient poorly. In a few test crystals an s electron was worth about +3.6 mm/s of shift, and a p electron −0.4."]}, "run_times": {"this_property": ["r²SCAN single point with electric field gradients, 2 runs (5 atoms): 23 s (1,600 k-points) and 38 s (3,087 k-points) on 4 vCPUs (AMD EPYC).", "r²SCAN single point (5 atoms, 800 k-points): 16 s on 4 vCPUs (AMD EPYC).", "Together these used 5.1 vCPU-minutes."]}}